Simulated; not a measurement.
{"formula": "Li2TlTaS4", "space_group": "I-42m", "property": "spin–orbit splittings at the band edges", "method": {"name": "r²SCAN with spin–orbit coupling", "program": "dft", "known_error": "In our tests on 11 semiconductors with no atom heavier than tellurium, r²SCAN's split-off energies were typically 5% under the measured ones (in Carrier and Wei, arXiv:cond-mat/0403409), while its gaps are usually too narrow, and its spin splittings have had only one test against measurement (Sakano et al., arXiv:1205.3005)."}, "notes": ["The bands, and so the gap, were made self-consistent with spin–orbit coupling, with no atom moved.", "Coordinates of k are in the reciprocal axes of the conventional cell.", "The remaining notes are on the crystal's structure and ground state.", "The gap in r²SCAN is typically 20 to 30% too narrow, by our tests."], "values": {"r²SCAN_gap_without_the_coupling_eV": 2.35, "r²SCAN_gap_with_the_coupling_eV": 2.28, "valence_top_at": "zone-boundary point k = (0.5, 0, 0.5)", "conduction_bottom_at": "near k = (0.54, 0, 0.41)", "valence_spin_splitting_meV": 0, "valence_spin_splitting_coefficient_α_eV_Å": 0.06, "conduction_spin_splitting_meV": 41, "conduction_spin_splitting_coefficient_α_eV_Å": 0.29}, "structure": {"cell": {"a": 6.702, "c": 8.522}, "sites": [["Li", "4d", 0, 0.5, 0.25], ["Tl", "2a", 0, 0, 0], ["Ta", "2b", 0, 0, 0.5], ["S", "8i", 0.1951, 0.1951, 0.3437]], "relaxed_in": "r²SCAN", "starting_structure": "a calculated one from the Alexandria database"}, "ground_state": {"method": "r²SCAN", "program": "dft", "energy_above_hull_meV_per_atom": 34, "magnetic_order": "none"}, "notes_on_the_results": {"notes": ["Without the coupling, neither edge is a threefold level that lies clear of the other bands, so no split-off energy is given.", "Spins at the valence edge: the band's two branches lie within 1 meV of each other. Near the zone-boundary point k = (0.5, 0, 0.5) they part by 2αk, with a linear coefficient α of 0.06 eV Å roughly along [1 0 0] and next to nothing across it. The spins keep mostly to one axis, roughly along [1 0 0]. Their component along it makes up 100% of their squared length, with each direction of k weighted by its splitting squared. The points that are equivalent to it, or nearly, have other axes, and over them all the share is 49%. Rashba's pattern makes up 5% of the spins' squared length, with the same weights.", "Spins at the conduction edge: the band's two branches lie 41 meV apart. The edge lies 0.074 Å⁻¹ from the zone-boundary point k = (0.5, 0, 0.5), where time reversal makes them meet, and 7.6 meV lower than the band there. Near that point they part by 2αk, with a linear coefficient α of 0.29 eV Å roughly along [3 0 −2] and 0.15 across it. The spins point towards the point or away from it, in a radial pattern. Their component along any one axis makes up at most 69% of their squared length, with each direction of k weighted by its splitting squared. The points that are equivalent to it, or nearly, have other axes, and over them all the share is 45%. Rashba's pattern makes up 2% of the spins' squared length, with the same weights."]}, "run_times": {"this_property": ["r²SCAN+SOC single point with band energies (8 atoms, 75 k-points, with a search for the band edges over many further k-points): 13 s on 16 vCPUs (Intel Xeon)."]}}